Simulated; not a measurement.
{"formula": "BaSr2S3", "space_group": "Immm", "property": "refractive index and optical absorption", "method": {"name": "r²SCAN+rVV10 by independent particles, moved to HSE06's gap, without excitons, local fields, phonons or spin–orbit coupling", "program": "dft", "known_error": "In our tests on 54 crystals with direct gaps over 1.2 eV, it missed the refractive index measured below the gap by 3% on average, while Abbe numbers were about a quarter too high, and absorption near the edge was often only half the measured."}, "notes": ["The onsets share the error of HSE06's gap. In our tests on 150 semiconductors to which it gave 1 to 4 eV, HSE06 missed the measured gap by 0.3 eV on average, and was up to about 1 eV too narrow in ionic ones.", "Coordinates of k are in the reciprocal axes of the conventional cell.", "The remaining notes are on the crystal's structure and ground state.", "The gap in r²SCAN+rVV10 is typically 20 to 30% too narrow, by our tests."], "caution": "The crystal's structure or ground state is in some doubt; see the notes after the results.", "values": {"refractive_index_at_long_wavelengths": 2.08, "electronic_permittivity": 4.34, "refractive_index_at_589_nm": 2.17, "refractive_index_at_589_nm_by_polarisation": {"along a": 2.16, "along b": 2.17, "along c": 2.17}, "birefringence_at_long_wavelengths": 0.003, "birefringence_at_589_nm": 0.003, "abbe_number": 17, "onset_of_direct_absorption_at_1_per_μm_eV": 3.53, "onset_above_band_gap_eV": 0.25, "onset_of_direct_absorption_at_10_per_μm_eV": 3.94, "direct_absorption_at_589_nm_per_μm": 0, "efficiency_of_an_ideal_solar_cell_0.5_μm_thick_by_direct_absorption_percent": 1.1}, "structure": {"cell": {"a": 4.332, "b": 6.165, "c": 13.056}, "sites": [["Ba", "2a", 0, 0, 0], ["Sr", "4i", 0, 0, 0.3335], ["S", "2d", 0.5, 0, 0.5], ["S", "4j", 0.5, 0, 0.1751]], "relaxed_in": "r²SCAN+rVV10", "starting_structure": "a calculated one from the Alexandria database"}, "ground_state": {"method": "r²SCAN+rVV10", "program": "dft", "energy_above_hull_meV_per_atom": 19, "magnetic_order": "none"}, "notes_on_the_results": {"notes": ["Every transition is moved up by 0.64 eV, which makes the least direct gap 3.48 eV, as in HSE06. The band gap in HSE06 is 3.28 eV, and without phonons nothing is absorbed between the two.", "The transition across r²SCAN+rVV10's least direct gap, at the zone-boundary point k = (0.5, 0, 0.5), is weak: its Kane energy 2|p|²/m is 0.79 eV, as a mean over polarisations (1.3 along a, 0.00 along b and 1.1 along c). The first transition at that point whose mean Kane energy is 1 eV or more lies 0.16 eV higher.", "Some polarisation reaches 1 per μm at 3.50 eV, and at 3.63 eV all of them do, a spread of 0.13 eV. By axis, it is first reached at 3.50 eV along a, 3.63 eV along b and 3.51 eV along c.", "Up to 10 eV, the mean ε₂, smoothed by 0.1 eV, has a peak of 6.8 at 7.8 eV.", "The remaining notes are on the crystal's structure and ground state.", "Another structure of this formula, one from OQMD in space group P-3m1, lies 7 meV per atom below the crystal."]}, "run_times": {"this_property": ["HSE06 single point with band energies (6 atoms, 48 k-points, bands at 5 k-points): 12 s on 16 vCPUs (Intel Xeon).", "r²SCAN+rVV10 single point with independent-particle optics (6 atoms, 120 k-points, 60-point k-mesh for the optics, 71 bands, k·p interpolation between the k-points): 66 s on 4 vCPUs (Intel Xeon).", "r²SCAN+rVV10 single point with independent-particle optics (6 atoms, 120 k-points, 1 k-point for the optics, 29 empty bands): 26 s on 4 vCPUs (Intel Xeon).", "Together these used 9.3 vCPU-minutes."]}}